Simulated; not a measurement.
{"formula": "CuBSeS", "space_group": "I2_12_12_1", "property": "Seebeck coefficient against doping and temperature", "of": {"carriers": "holes"}, "method": {"name": "Boltzmann equation at a constant relaxation time, on HSE06's bands with spin–orbit coupling, as our own script fitted them to its levels and r²SCAN's", "program": "The DFT code and BoltzTraP2 26.3.1", "known_error": "In our only tests with gaps over 1 eV in r²SCAN, on three oxides and TiCoSb, whose gaps reach 2.2 eV, it fell short of all 14 measured coefficients, typically by a third."}, "notes": ["BoltzTraP2 interpolated the bands from 331 k-points that symmetry leaves distinct, and misses further points near the edges by about 1 meV.", "Each mass is that of one parabolic band with as many holes and the same conductivity or Seebeck coefficient.", "The values without an axis are for grains of all orientations side by side.", "While one sign of carrier conducts, the coefficient depends on how the relaxation time changes with energy, and not on its length. The second set of values has scattering in proportion to the density of states, which in doped crystals missed measurements by more, nearly always falling short, and sometimes had the wrong sign.", "Doping only moves the Fermi level in the static crystal's bands, which is crude at 10²¹ per cm³. Phonon drag and polarons are left out, and whether the crystal can be so doped or so heated isn't calculated.", "The remaining notes are on the crystal's structure and ground state.", "r²SCAN puts Cu's and Ag's filled d levels too high, so such a compound's gap is typically 0.6 to 1.1 eV too narrow, and can close."], "values": {"net_doping_per_cm3": [1e+18, 1e+19, 1e+20, 1e+21], "seebeck_coefficient_microvolt_per_K": {"300 K": [463, 276, 144, 83], "600 K": [642, 446, 270, 137], "900 K": [734, 537, 345, 176]}, "seebeck_coefficient_with_scattering_by_density_of_states_microvolt_per_K": {"300 K": [362, 176, 48, 5], "600 K": [494, 299, 125, 27], "900 K": [586, 389, 201, 61]}, "seebeck_coefficient_by_axis_microvolt_per_K": {"a": {"300 K": [465, 278, 145, 78], "600 K": [641, 445, 268, 137], "900 K": [736, 538, 346, 180]}, "b": {"300 K": [477, 289, 151, 92], "600 K": [658, 462, 283, 143], "900 K": [744, 546, 352, 177]}, "c": {"300 K": [450, 264, 134, 76], "600 K": [626, 431, 256, 130], "900 K": [722, 524, 333, 168]}}, "conductivity_over_relaxation_time_1e18_per_ohm_m_s": {"300 K": [0.043, 0.42, 3.8, 30], "600 K": [0.034, 0.34, 3.2, 26], "900 K": [0.027, 0.27, 2.6, 22]}, "conductivity_over_relaxation_time_by_axis_1e18_per_ohm_m_s": {"a": {"300 K": [0.046, 0.44, 4.1, 31], "600 K": [0.036, 0.36, 3.4, 27], "900 K": [0.028, 0.28, 2.8, 23]}, "b": {"300 K": [0.038, 0.38, 3.6, 33], "600 K": [0.034, 0.34, 3.3, 29], "900 K": [0.028, 0.28, 2.8, 25]}, "c": {"300 K": [0.046, 0.44, 3.6, 25], "600 K": [0.032, 0.32, 2.9, 22], "900 K": [0.024, 0.23, 2.3, 18]}}, "fermi_level_below_the_valence_band_top_eV": {"300 K": [-0.07, 0.0, 0.09, 0.23], "600 K": [-0.22, -0.1, 0.03, 0.2], "900 K": [-0.42, -0.24, -0.05, 0.16]}, "conductivity_mass_in_electron_masses": {"300 K": [0.65, 0.67, 0.75, 0.95], "600 K": [0.82, 0.83, 0.87, 1.1], "900 K": [1.1, 1.1, 1.1, 1.3]}, "seebeck_mass_in_electron_masses": {"300 K": [0.79, 0.84, 1.2, 2.9], "600 K": [1.6, 1.6, 1.9, 2.7], "900 K": [2.2, 2.2, 2.2, 2.6]}, "highest_power_factor_over_relaxation_time_1e10_W_per_m_K2_s": {"300 K": 20, "600 K": 50, "900 K": 68}, "doping_at_that_power_factor_per_cm3": {"300 K": 1e+21, "600 K": 1e+21, "900 K": 1e+21}, "seebeck_coefficient_at_that_power_factor_microvolt_per_K": {"300 K": 83, "600 K": 137, "900 K": 176}, "with_a_coefficient_of_at_least_100_microvolt_per_K": {"highest_power_factor_over_relaxation_time_1e10_W_per_m_K2_s": {"300 K": 17}, "doping_at_that_power_factor_per_cm3": {"300 K": 5e+20}, "seebeck_coefficient_at_that_power_factor_microvolt_per_K": {"300 K": 100}}, "gap_of_these_bands_eV": 2.55}, "structure": {"cell": {"a": 5.032, "b": 5.237, "c": 9.355}, "sites": [["Cu", "4c", 0, 0.25, 0.1079], ["B", "4c", 0, 0.25, 0.6181], ["Se", "4a", 0.2905, 0, 0.25], ["S", "4b", 0.25, 0.5593, 0]], "relaxed_in": "r²SCAN", "starting_structure": "a calculated one from the Open Quantum Materials Database"}, "ground_state": {"method": "r²SCAN", "program": "dft", "energy_above_hull_meV_per_atom": 37, "magnetic_order": "none"}, "notes_on_the_results": {"notes": ["The bands are r²SCAN's, corrected by a fit to HSE06's own levels at 56 k-points. Near the edges the fit misses a point that is left out of it by about 4 meV, on average.", "The bands have a gap of 2.55 eV, against a gap of 1.82 eV in r²SCAN with spin–orbit coupling.", "Within 0.3 eV of their top, the valence bands have maxima at Γ (one valley), at Γ (one valley, 0.14 eV lower) and at a point near k = (0, 0.64, 0) (2 valleys, 0.17 eV lower). Here k is in the reciprocal axes of the conventional cell. Valleys with a barrier of under 15 meV between them count as one.", "The highest power factor is sought among the dopings of 10¹⁷ to 10²¹ per cm³ that give the coefficient the carriers' own sign, and leave the Fermi level within 0.5 eV of the gap. At 300, 600 and 900 K it is still rising at one of those limits. At 300 K its coefficient is under 100 μV/K in size, so the carriers' own conduction of heat would leave a poor thermoelectric."]}, "run_times": {"this_property": ["r²SCAN+SOC single point with band energies, 3 runs (8 atoms, 75 k-points): from 13 s (bands at 58 k-points) to 38 s (bands at 153 k-points) on 16 vCPUs (AMD EPYC), summing to 78 s.", "r²SCAN+SOC single point with band energies, 3 runs (8 atoms, 75 k-points): from 22 s (bands at 11 k-points) to 23 s (bands at 19 k-points) on 4 vCPUs (AMD EPYC), summing to 67 s.", "Gaussian-process model of a hybrid's correction to the bands, 3 runs: 2 s each on 4 vCPUs (AMD EPYC), summing to 6 s.", "HSE06+SOC single point with band energies, 2 runs (8 atoms, 32 k-points, light settings): 71 s (bands at 20 k-points) and 73 s (bands at 25 k-points) on 16 vCPUs (AMD EPYC).", "BoltzTraP2, band interpolation and Boltzmann transport (8 atoms, 12 bands, 331 irreducible k-points): 8 s on 4 vCPUs (AMD EPYC).", "BoltzTraP2, band interpolation and search for valleys (8 atoms, 12 bands, 331 irreducible k-points): 4 s on 4 vCPUs (AMD EPYC).", "Together these used 65 vCPU-minutes."]}}